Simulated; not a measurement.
{"formula": "K3NaV2Cl9", "space_group": "C2/m", "property": "refractive index and optical absorption", "method": {"name": "r²SCAN+U+rVV10 by independent particles, moved to HSE06's gap, without excitons, local fields, phonons or spin–orbit coupling", "program": "dft", "known_error": "We have no test on magnets, and in our tests on 54 other crystals with direct gaps over 1.2 eV, it missed the refractive index measured below the gap by 3% on average."}, "notes": ["HSE06 can hold up moments and open a false gap in a compound that is really a metal, as many with one d electron or a mixed valence are.", "The onsets share the error of HSE06's gap. In our tests on 44 magnetic insulators of 3d metals, HSE06 missed the measured gap, mostly an edge of absorption, by 0.7 eV on average, and was usually too wide.", "The remaining notes are on the crystal's structure and ground state.", "In our tests on five chlorides and bromides, the gap in r²SCAN with a U was up to 1.5 eV too narrow.", "r²SCAN+U+rVV10 can choose the wrong magnetic order, or give one to a crystal that really has none.", "With a U, an order of the d orbitals can distort a crystal far more than it really does."], "caution": "Some of these results are doubtful; see the notes after them.", "values": {"refractive_index_at_long_wavelengths": 2.46, "electronic_permittivity": 6.9, "refractive_index_at_589_nm": 1.73, "refractive_index_at_589_nm_by_polarisation": {"at 41° from a": 1.55, "at 41° from c": 1.81, "along b": 1.82}, "birefringence_at_long_wavelengths": 1.964, "birefringence_at_589_nm": 0.275, "abbe_number": null, "onset_of_direct_absorption_at_1_per_μm_eV": 0.54, "onset_above_band_gap_eV": 0.0, "onset_of_direct_absorption_at_10_per_μm_eV": 0.58, "direct_absorption_at_589_nm_per_μm": 0, "efficiency_of_an_ideal_solar_cell_0.5_μm_thick_by_direct_absorption_percent": 5.4}, "structure": {"cell": {"a": 12.105, "b": 7.058, "c": 8.674, "beta": 90.51}, "sites": [["K", "2a", 0, 0, 0], ["K", "4i", 0.3318, 0, 0.3489], ["Na", "2c", 0, 0, 0.5], ["V", "4i", 0.3351, 0, 0.837], ["Cl", "2b", 0, 0.5, 0], ["Cl", "4e", 0.25, 0.25, 0], ["Cl", "4i", 0.1735, 0, 0.6821], ["Cl", "8j", 0.0861, 0.2591, 0.3194]], "relaxed_in": "r²SCAN+U+rVV10 (U = 1 eV on V)", "starting_structure": "a calculated one from the Alexandria database"}, "ground_state": {"method": "r²SCAN+U+rVV10", "program": "dft", "energy_above_hull_meV_per_atom": 40, "magnetic_order": "antiferromagnetic", "kind_of_order_is_decided_in_this_method": false}, "notes_on_the_results": {"notes": ["Those differ slightly, which adds to the error of any difference between the runs, and can by itself fail a check.", "Every transition is moved up by 0.37 eV, which makes the least direct gap 0.54 eV, as in HSE06. That is also its band gap. The spectrum's run in the DFT code moved the transitions up by 0.19 eV, and our own script moved them from there to HSE06's direct gap, keeping their dipoles and finding the change in ε₁ by the Kramers–Kronig relation.", "The transition across r²SCAN+U+rVV10's least direct gap is weak: its Kane energy 2|p|²/m is 0.07 eV, as a mean over polarisations. No transition at that point up to 3.0 eV higher has a mean Kane energy of 1 eV. But absorption is strong just above that gap, so the transition across the least direct gap doesn't describe the edge.", "Some polarisation reaches 1 per μm at 0.54 eV, but from 1.44 to 2.38 eV none does, and only at 2.60 eV do they all. The first polarisation lies at 43° from a and the last at 22° from c, 69° apart. In between, the strongest absorption falls back to 0.00 per μm, at 0.88 eV.", "Up to 8 eV, the mean ε₂, smoothed by 0.1 eV, has peaks of 13 at 0.6 eV, 0.55 at 2.7 eV and 2.5 at 6.5 eV.", "The mean index rises by 0.1752 from 656 to 486 nm, for an Abbe number of 4.2, which doesn't count, since the crystal absorbs at or near those wavelengths.", "The mean indices, the absorption, its onsets and the efficiency are from n and k averaged over the three principal polarisations, whose permittivities are the eigenvalues of the complex tensor. The electronic permittivity is the mean of those eigenvalues in the static limit, and so needn't be the mean index squared.", "Sunlight (AM1.5G) offers 65.5 mA/cm² above the band gap of 0.54 eV, of which a film 500 nm thick on a mirror, with no reflection at its front, absorbs 23.7. With only the radiative loss of a perfect absorber with that gap, a film's efficiency would be 5.4%. That is as uncertain as the absorption near the edge.", "At photon energies where a polarisation has a negative ε₁ and an ε₂ under 0.05, it reflects light and hardly absorbs it, so its k counts as zero in the absorption, the onsets and the efficiency. That holds for a uniform film, and for these smeared lines, which have no far tails. Lines with tails could absorb much of that light, and so could a film of very fine grains, unless all three ε₁ are negative. Counting that k would raise the efficiency from 5.4 to 9.0%. Part of the solar current comes from photon energies at which a polarisation has a negative ε₁, and a flat face would reflect over 90% of its light. Leaving those k out would lower the efficiency from 5.4 to 4.0%.", "The shift exceeds the gap that it corrects, so the strength of the absorption near the edge is uncertain. Where that absorption is strong, the index is uncertain too, even at long wavelengths. In a magnet one shift for all transitions is crude, and those within an ion's own shell, which colour many such crystals, are missing.", "The HSE06 gap to which the spectrum is moved is itself unsure. Another state of the electrons lies only 0.5 meV per atom above the one that is taken, and has a gap of about 0.4 eV, so the shift hangs on a very small difference in energy.", "The remaining notes are on the crystal's structure and ground state.", "The crystal's relaxation began in space group P-3m1 with 15 atoms in the primitive cell, and didn't keep that symmetry.", "The magnetic order is undecided, since a last start reached a state below the one that is given, and no other orders were tried there.", "Relaxed from bonds that are long and short in turn from ion to ion, which the starting structure's symmetry forbids, the crystal reaches a state with parallel spins that lies 41 meV per V below the state that is given. That shifts atoms by up to 0.54 Å, and the gain includes any tilts or other moves that come with it. So it would distort, and the values are the undistorted crystal's."]}, "run_times": {"this_property": ["HSE06 single point with band energies, 2 runs (30 atoms, 12 k-points, bands at 6 k-points, spin-polarised): 86 s to 3.8 min each on 32 vCPUs (Intel Xeon).", "PBEsol+U single point, 2 runs (30 atoms, 4 k-points, spin-polarised): 11 to 32 s each on 4 vCPUs (Intel Xeon).", "PBEsol+U search for the lowest filling of the orbitals (30 atoms, 4 k-points, spin-polarised, light settings): 8.9 min on 4 vCPUs (Intel Xeon).", "HSE06 single point with band energies (30 atoms, 12 k-points, bands at 5 k-points, spin-polarised): 17 min on 32 vCPUs (Intel Xeon).", "r²SCAN+U+rVV10 single point with independent-particle optics (30 atoms, 144 k-points, 280 bands, k·p interpolation between the k-points, spin-polarised): 4.4 min on 16 vCPUs (Intel Xeon).", "r²SCAN+U+rVV10 single point with independent-particle optics (30 atoms, 144 k-points, 1 k-point for the optics, 58 empty bands, spin-polarised): 2.1 min on 16 vCPUs (Intel Xeon).", "Together these used 14 vCPU-hours.", "Of these, the runs added for a hybrid functional (methods run: HSE06, PBEsol+U) used 12 vCPU-hours.", "Of these, the runs added for an absorption spectrum (methods run: r²SCAN+U+rVV10) used 1.8 vCPU-hours.", "A calculation may also rest on runs that weren't added for it."]}}